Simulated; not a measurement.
{"formula": "C14H17N3O2", "space_group": "C2", "property": "Bader charges", "method": {"name": "r²SCAN+rVV10, with Bader's analysis of the density", "program": "our DFT code", "known_error": "In our tests on over 100 crystals, our DFT code's and VASP's mean charges of an element differed by 0.01 e in the median, and by about 0.3 e at most, in perchlorates, where our DFT code's match a calculation with all the electrons."}, "notes": ["Sites are numbered by element in the order of the structure's list, and are given only where an element's atoms differ by 0.05 e or more.", "A Bader charge is not an oxidation state: in a salt it's usually smaller, and in an alloy it also counts how the atoms share the space.", "Our own script averages the atoms' charges, and gives any maximum of the density on a bond between two like atoms of a non-metal or metalloid to those atoms.", "The remaining notes are on the crystal's structure and ground state.", "In a crystal of molecules, the gap in r²SCAN+rVV10 was typically 35 to 45% narrower than by G₀W₀ in our tests."], "values": {"mean_charges_e": {"C": 0.13, "H": 0.07, "O": -1.19, "N": -0.18}, "charges_of_unlike_sites_e": {"C1": -0.02, "C2": -0.02, "C3": -0.03, "C4": 0.34, "C5": -0.02, "C6": 0.0, "C7": -0.01, "C8": 0.01, "C9": -0.04, "C10": 0.53, "C11": -0.01, "C12": 0.06, "C13": 0.02, "C14": 1.02, "H1": 0.04, "H2": 0.05, "H3": 0.08, "H4": 0.01, "H5": 0.02, "H6": 0.08, "H7": 0.03, "H8": 0.01, "H9": 0.0, "H10": 0.04, "H11": 0.09, "H12": -0.01, "H13": 0.01, "H14": 0.0, "H15": 0.05, "H16": -0.01, "H17": 0.62, "N1": 0.1, "N2": -0.18, "N3": -0.46}, "mean_basin_volumes_Å3": {"C": 9.0, "H": 6.4, "O": 16.4, "N": 14.2}}, "structure": {"cell": {"a": 20.209, "b": 5.174, "c": 14.283, "beta": 119.57}, "sites": [["C", "4c", 0.0218, 0, 0.235], ["C", "4c", 0.0205, 0.365, 0.8845], ["C", "4c", 0.0358, 0.1858, 0.177], ["C", "4c", 0.0487, 0.9918, 0.7692], ["C", "4c", 0.091, 0.351, 0.8906], ["C", "4c", 0.107, 0.1632, 0.8346], ["C", "4c", 0.1626, 0.9904, 0.52], ["C", "4c", 0.1607, 0.2757, 0.6604], ["C", "4c", 0.175, 0.6816, 0.1949], ["C", "4c", 0.1862, 0.1486, 0.8484], ["C", "4c", 0.1984, 0.3517, 0.7797], ["C", "4c", 0.2015, 0.0528, 0.6396], ["C", "4c", 0.2145, 0.6179, 0.3157], ["C", "4c", 0.2171, 0.8948, 0.1759], ["H", "4c", 0.01, 0.5131, 0.9291], ["H", "4c", 0.0654, 0.8607, 0.284], ["H", "4c", 0.0898, 0.1886, 0.1779], ["H", "4c", 0.1019, 0.9554, 0.4884], ["H", "4c", 0.1011, 0.2251, 0.6308], ["H", "4c", 0.1355, 0.4846, 0.9421], ["H", "4c", 0.1158, 0.7388, 0.1631], ["H", "4c", 0.1604, 0.4441, 0.6135], ["H", "4c", 0.1676, 0.1519, 0.4744], ["H", "4c", 0.175, 0.5345, 0.7887], ["H", "4c", 0.1766, 0.5098, 0.1512], ["H", "4c", 0.1873, 0.8187, 0.5046], ["H", "4c", 0.1848, 0.4574, 0.3293], ["H", "4c", 0.1982, 0.8814, 0.6823], ["H", "4c", 0.1965, 0.9549, 0.8275], ["H", "4c", 0.2101, 0.7849, 0.3598], ["H", "4c", 0.2439, 0.0499, 0.9992], ["O", "4c", 0.1871, 0.097, 0.1316], ["O", "4c", 0.2422, 0.2017, 0.9574], ["N", "4c", 0.0227, 0.4914, 0.3992], ["N", "4c", 0.0163, 0.6504, 0.6542], ["N", "4c", 0.0645, 0.8131, 0.7076]], "relaxed_in": "r²SCAN+rVV10", "starting_structure": "a measured one from the Crystallography Open Database"}, "ground_state": {"method": "r²SCAN+rVV10", "program": "our DFT code", "energy_above_hull_meV_per_atom": 228, "magnetic_order": "none"}, "notes_on_the_results": {"notes": ["The basins leave out 4% of the cell, where the density is under 0.001 electrons per bohr³.", "The remaining notes are on the crystal's structure and ground state.", "Its volume ends 8% smaller than in the measured structure from which it began. The calculation leaves out thermal and zero-point expansion."]}, "run_times": {"this_property": ["Our DFT code, r²SCAN+rVV10 single point with Bader charges (72 atoms, 81 k-points): 56 s on 16 vCPUs (Intel Xeon)."]}}